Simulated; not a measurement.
{"formula": "MnFe4", "space_group": "Fmmm", "property": "magnetocrystalline anisotropy and orbital moments", "method": {"name": "r²SCAN with spin–orbit coupling, in the projected form, by second variation, summed by tetrahedra", "program": "dft", "known_error": "On 20 ferromagnetic metals in our tests, given their measured structures and orders, it had the measured easy direction for 16 and the anisotropy constant within a factor of two for 10, but another order can reverse its sign. r²SCAN has no unique form for spins that can tilt. On 60 random magnets with small cells, in the DFT code but with smearing, older PAW data and coarser k-meshes, the spin–orbit part in its multicollinear form, which we trust less, differed from the projected form's by a median of 21%, and had the other sign for 6. In the projected form, second variation came within 10% of self-consistent runs for 56 of the 58 of those that had both."}, "notes": ["These values belong to the calculated collinear order, which may well not be the real one, and another order would have others.", "The anisotropy is for 0 K, and includes the dipolar energy. We haven't tested the orbital moments against measurements.", "The remaining notes are on the crystal's structure and ground state.", "r²SCAN puts the magnetic metals Cr, Fe and Co too low in energy beside many of their compounds, so one that has been made can seem unstable, most of all where that element is among its competing phases.", "r²SCAN can give a metal moments that are too large, or that the real one lacks, and can choose the wrong order."], "caution": "Some of these results are doubtful; see the notes after them.", "values": {"anisotropy_constant_MJ_per_m3": 0.11, "anisotropy_energy_meV_per_magnetic_atom": 0.0085, "easy_axis": "b", "hard_axis": "c", "direction_is_clear_of_the_k_point_error": true, "orbital_moments_μB": {"spins along b": {"Mn": 0.004, "Fe1": 0.047, "Fe2": 0.045}, "spins along a": {"Mn": 0.004, "Fe1": 0.049, "Fe2": 0.046}}}, "structure": {"cell": {"a": 2.98, "b": 4.047, "c": 20.065}, "sites": [["Mn", "4a", 0, 0, 0], ["Fe", "8i", 0, 0, 0.2004], ["Fe", "8i", 0, 0, 0.3979]], "relaxed_in": "r²SCAN", "starting_structure": "a calculated one from the Materials Project"}, "ground_state": {"method": "r²SCAN", "program": "dft", "energy_above_hull_meV_per_atom": 86, "magnetic_order": "antiferromagnetic", "kind_of_order_is_decided_in_this_method": false}, "notes_on_the_results": {"notes": ["In the calculated order, spins are parallel out to 2.51 Å, and opposed in half of the Fe2–Mn pairs at 2.53 Å and in none of the Fe1–Fe2 pairs at 2.83 Å. An element's sites are numbered as they come in the structure. The real crystal's pattern can be another.", "Spin–orbit coupling is added to the collinear state by second variation. In r²SCAN the spin moments within atomic spheres are Mn ±3.26; Fe1 ±2.83 and ±2.80; Fe2 ±2.78 and ±2.69 μB. The magnetic atoms are taken to be those of Mn, Fe1 and Fe2.", "The easiest direction is b. Spins along a cost 0.0085 meV per magnetic atom more, and along c, the hardest, 0.1924. The barrier between the first two is K = 0.113 MJ/m³, to within about 0.019 from the k-points and how they are summed.", "In meV per magnetic atom, the energy along a less that along b is made of +0.0003 from spin–orbit coupling in second variation with smearing, +0.0028 from removing the smearing and +0.0053 from the dipolar fields between the atoms (without a sample's shape). Half the change in each element's spin–orbit energy is Mn +0.0059, Fe −0.0054. That splits what two elements cause together equally between them, and would add up to the first part if second order were exact. The shares leave out what removing the smearing adds, so they are at best a rough guide to which element causes the anisotropy.", "Orbital moments are means over a site's atoms, projected on orthogonalised (Löwdin) atomic orbitals, in second variation, and positive where parallel to the atom's spin.", "The elements' parts nearly cancel, so second variation may be far off a self-consistent result.", "The dipolar part is summed over the spin density of the run without spin–orbit coupling. It leaves out each atom's field on itself, taking an atom to be all the points that lie nearest to it. With touching spheres as the atoms, it would be +0.0060 meV per magnetic atom, in place of +0.0053.", "In its projected form, r²SCAN sees the spin density only along the direction that is being tested, so a tilt of the spins away from that direction has no exchange field.", "The finest k-mesh has 2,704 points. The directions' energies are summed on it by tetrahedra, which have no smearing but converge more slowly with the k-mesh. The density, the spin and orbital moments and the elements' shares have a Gaussian smearing of 0.1 eV. The PAW data and the cutoff, of 561 eV, are the defaults of the DFT code."]}, "run_times": {"this_property": ["r²SCAN single point (10 atoms, 338 k-points, spin-polarised): 27 s on 8 vCPUs (Intel Xeon).", "NumPy and SciPy, dipolar sum over the spin density: 4 s on 8 vCPUs (Intel Xeon).", "r²SCAN single point with force-theorem magnetic anisotropy, continued from the converged state, 2 runs (10 atoms, 338 k-points, spin-polarised): 2.0 min and 7.4 min (2,704-point k-mesh for the non-self-consistent bands) on 8 vCPUs (Intel Xeon).", "Together these used 79 vCPU-minutes."]}}